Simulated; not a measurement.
{"formula": "Gd11Y5O24", "space_group": "C2", "property": "surface energy and band edges", "of": {"face": "(1 1 0)", "terminations": ["GdO3, with 2 Gd at 0.17 Å and YO3 at 0.33 Å beneath it as cut", "GdO2, with Y2O2 at 0.27 Å, GdO2 at 0.54 Å, GdO3 at 2.01 Å, 2 Gd at 2.17 Å and GdO3 at 2.34 Å beneath it as cut"]}, "method": {"name": "r²SCAN on a slab, with HSE06 for the band edges that are marked so", "program": "dft", "known_error": "Magnets with a gap are untested, and on ten faces of other crystals ionisation energies were on average 0.8 eV too low in r²SCAN and 0.4 eV off in HSE06, and up to 1.7 and 1.1 too low."}, "notes": ["The slab was started in the crystal's magnetic order, and no other was tried at the face.", "The band edges are the crystal's own, and leave out the face's states in the gap, which either side may hold.", "The moments are sizes, for each element's outermost atoms, however deep those lie. Each is within a sphere whose radius is about 0.4 of its atom's shortest bond, so a change in that bond at the face changes the value by that alone.", "The cut breaks 9.8 Gd–O (2.29 to 2.38 Å) and 4.9 Y–O (2.26 to 2.30 Å) bonds per nm², for the two new faces together.", "The slab's two sides differ, so its energy and stress are their means, and any pair of numbers is in the order of the terminations.", "The slab's atoms weren't shaken in DFT, so any distortion that orders the orbitals at the face may have been missed. In our tests with a U on six faces whose ions have a choice of orbitals, shaking lowered two surface energies, by 12 and 23%.", "The slab is bare and stoichiometric. A learned potential (PET-OMat, with Tb for Gd) chose its cut and starting positions, from which r²SCAN relaxed it, with its middle held. A reconstruction may have been missed.", "The remaining notes are on the crystal's structure and ground state.", "The gap in r²SCAN is typically 20 to 30% too narrow, by our tests.", "r²SCAN can choose the wrong magnetic order, or give one to a crystal that really has none."], "caution": "Some of these results are doubtful; see the notes after them.", "structure": {"cell": {"a": 15.182, "b": 10.738, "c": 10.741, "beta": 134.95}, "sites": [["Gd", "2a", 0, -0.0003, 0], ["Gd", "2a", 0, 0.5, 0], ["Gd", "2b", 0, 0.4355, 0.5], ["Gd", "4c", 0.2173, 0.9673, 0.4679], ["Gd", "4c", 0.2181, 0.4677, 0.9682], ["Gd", "4c", 0.2495, 0.217, 0.7171], ["Gd", "4c", 0.2498, 0.7182, 0.7816], ["Y", "2b", 0, 0.9346, 0.5], ["Y", "4c", 0.0005, 0.217, 0.7499], ["Y", "4c", -0.0002, 0.7181, 0.2502], ["O", "4c", 0.0962, 0.0871, 0.4871], ["O", "4c", 0.0976, 0.3463, 0.9868], ["O", "4c", 0.0978, 0.5892, 0.7084], ["O", "4c", 0.0978, 0.8463, 0.2086], ["O", "4c", 0.1279, 0.8588, 0.7786], ["O", "4c", 0.1288, 0.0783, 0.9769], ["O", "4c", 0.1287, 0.3563, 0.4761], ["O", "4c", 0.1288, 0.5782, 0.2814], ["O", "4c", 0.1375, 0.816, 0.5175], ["O", "4c", 0.1394, 0.6204, 0.0179], ["O", "4c", 0.1396, 0.1202, 0.2616], ["O", "4c", 0.1396, 0.3155, 0.7608]], "relaxed_in": "r²SCAN", "starting_structure": "a guess, made by putting other elements into another crystal's structure, and relaxing or resizing it with learned potentials", "slab": {"atoms": 120, "thickness_A": 22.8, "surface_cell": {"a": 9.3, "b": 9.31, "gamma": 70.5}}}, "values": {"mean_surface_energy_J_per_m2": 1.26, "ionisation_energy_eV": [4.83, 5.06], "electron_affinity_eV": [0.72, 0.95], "ionisation_energy_hse06_eV": [5.57, 5.82], "electron_affinity_hse06_eV": [0.28, 0.53], "filled_surface_states_above_valence_top_eV": 0.3, "empty_surface_states_below_conduction_bottom_eV": 0.57, "mean_tensile_surface_stress_averaged_over_directions_N_per_m": 0.3, "outer_atoms_move_out_from_slab_middle_A": [{"Gd": -0.16, "O": -0.1}, {"O": -0.09, "Gd": -0.18}], "moment_within_spheres_of_topmost_atoms_μB": [{"Gd": 6.76}, {"Gd": 6.77}], "their_moment_within_spheres_in_the_crystal_μB": [{"Gd": 6.85}, {"Gd": 6.85}]}, "ground_state": {"method": "r²SCAN", "program": "dft", "energy_above_hull_meV_per_atom": 0, "magnetic_order": "ferrimagnetic"}, "notes_on_the_results": {"notes": ["The lowest of the face's empty states lies only 1.29 eV under the lower of the two vacuum levels. If it's on that side, it may reach well outside the face.", "Another cut of this face gives 1.26 J/m², as the mean of its two sides."]}, "run_times": {"this_property": ["The learned potential PET-OMat, first guess at the structure, which DFT may not use (40 atoms): 12 s on 4 vCPUs (Intel Xeon).", "The learned potential PET-OMat, screening and relaxations of candidate slabs, 4 runs: from 62 s (at most 96 atoms, 1 face) to 3.0 min (at most 96 atoms, 7 faces) on 16 vCPUs (Intel Xeon), summing to 8.5 min.", "r²SCAN single point, 23 runs (spin-polarised): from 51 s (40 atoms, 36 k-points) to 6.4 min (120 atoms, 9 k-points, cell with vacuum) on 16 vCPUs, summing to 73 min.", "r²SCAN relaxation in a fixed cell, 9 runs (4 k-points, spin-polarised, cell with vacuum): from 59 s (80 atoms, 5 steps) to 9.3 min (160 atoms, 5 steps) on 16 vCPUs, summing to 37 min.", "r²SCAN relaxation in a fixed cell (240 atoms, 4 k-points, spin-polarised, cell with vacuum, 5 steps): 9.0 min on 32 vCPUs (Intel Xeon).", "r²SCAN single point with band energies (240 atoms, 4 k-points, bands at 14 k-points, spin-polarised, cell with vacuum): 19 min on 32 vCPUs (Intel Xeon).", "r²SCAN single point with band energies, 6 runs (spin-polarised): from 13 s (40 atoms, 16 k-points, bands at 1 k-point) to 13 min (120 atoms, 9 k-points, bands at 14 k-points, cell with vacuum) on 16 vCPUs, summing to 33 min.", "HSE06 single point with band energies (40 atoms, 2×2×2 k-mesh, bands at 1 k-point, spin-polarised): 72 s on 32 vCPUs (AMD EPYC).", "HSE06 single point, 5 runs (spin-polarised, cell with vacuum): from 3.1 min (80 atoms, 4 k-points) to 9.9 min (160 atoms, 1 k-point) on 16 vCPUs, summing to 36 min.", "Together these used 66 vCPU-hours.", "These runs were for 5 cuts of its faces together."]}}